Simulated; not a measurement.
{"formula": "Zr2O", "space_group": "P312", "property": "plasma frequency and Fermi velocity", "method": {"name": "r²SCAN", "program": "The DFT code and BoltzTraP2 26.3.1", "known_error": "In our tests on 28 metals, its plasma frequencies missed the measured ones by 13% in the median and were mostly too high, most of all in the magnets Fe and FeSn, at 1.7 and 2.6 times the measured."}, "notes": ["BoltzTraP2 interpolated the bands from 208 irreducible k-points. The sums over the Fermi surface are at 300 K, without spin–orbit coupling. The plasma frequency is Drude's, unscreened. All electrons are taken to have one mean free path λ, which isn't calculated. Correlations that make electrons heavier are left out."], "structure": {"cell": {"a": 5.654, "c": 10.418}, "sites": [["Zr", "6l", 0.0098, 0.3342, 0.8712], ["Zr", "6l", 0.3337, 0.0001, 0.3741], ["O", "1a", 0, 0, 0], ["O", "1b", 0, 0, 0.5], ["O", "1c", "1/3", "2/3", 0], ["O", "1f", "2/3", "1/3", 0.5], ["O", "2h", "1/3", "2/3", 0.2575]], "relaxed_in": "r²SCAN", "starting_structure": "a calculated one from the Materials Project"}, "values": {"plasma_frequency_eV": 2.11, "rms_fermi_velocity_1e5_m_per_s": 2.54, "resistivity_times_mean_free_path_1e-16_ohm_m2": 32.8, "lowest_plasma_frequency_eV": 1.36, "highest_plasma_frequency_eV": 3.1, "resistivity_times_mean_free_path_along_best_axis_1e-16_ohm_m2": 16.8, "resistivity_times_mean_free_path_along_worst_axis_1e-16_ohm_m2": 62.2}, "ground_state": {"method": "r²SCAN", "program": "dft", "energy_above_hull_meV_per_atom": 28, "magnetic_order": "none"}, "notes_on_the_results": {"notes": ["The plasma frequency is 1.36 eV in the ab plane and 3.10 along c, with a root mean square of 2.11. On their own k-mesh, these sums have 0.42 states per eV and atom at the Fermi level.", "The resistivity times λ is 62.2 × 10⁻¹⁶ Ω m² in the ab plane and 16.8 along c, with a harmonic mean of 32.8.", "The remaining notes are on the crystal's structure and ground state.", "The crystal lies 28 meV per atom above another structure of this formula, one from OQMD in space group P-31m."]}, "run_times": {"this_property": ["r²SCAN single point with band energies, 5 runs (18 atoms, 196 k-points): from 16 s (bands at 40 k-points) to 69 s (bands at 320 k-points) on 16 vCPUs (AMD EPYC), summing to 3.5 min.", "BoltzTraP2, band interpolation and Boltzmann transport, 3 runs (18 atoms, 7 bands): from 4 s (40 irreducible k-points) to 4 s (208 irreducible k-points) on 4 vCPUs (Intel Xeon), summing to 12 s.", "Together these used 57 vCPU-minutes."]}}